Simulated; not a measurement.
{"material": "AlN with B on 12.5% of the cation sites, stress-free", "wanted": "its permittivity, stiffness and piezoelectric constants", "series": ["AlN with n B on cation sites, in a cell of 48 formula units, stress-free: the number n changes", "Wurtzites with 6 B on cation sites, in a cell of 48 formula units, stress-free: the host changes"], "method": "Plane-wave PAW DFT in our DFT code, at 0 K, in a neutral periodic cell of 48 formula units, Al42B6N48, with a smooth cutoff centred at 570 eV (510 in HSE06). Structures were searched with the learned potential PET-MAD, and relaxed on the forces of r²SCAN+rVV10. The cations are in one fixed quasi-random arrangement. The cell's a and c are relaxed, and it keeps its hexagonal shape. Values in r²SCAN, PBEsol, LDA and HSE06 are each relaxed again in that functional, on its own lattice. Gaps are between the last filled and the first empty level on four k-points that include Γ, after a search for lower electronic states. Optical permittivities and Born charges are by perturbation theory, on k-points that our DFT code refines. The ions' harmonic response, the stiffness and the Berry phases are by finite differences on the k-point (¼, ¼, ¼), and in HSE06 on those four points.", "definitions": "Permittivities are relative and at fixed strain, stiffnesses are at fixed field, and piezoelectric constants are the proper ones. All are those of one domain, with no part from moving walls, hopping defects or a change of phase. Axis 3 is c, from a cation to the anion that it bonds along c, and the tensors are averaged about it. d33f = e33/C33 and e31f = e31 − e33·C13/C33 are a clamped film's, kt² = e33²/(e33² + ε₀·ε33·C33), and the sound speed is the longitudinal one at open circuit. The effective polar frequency is that at which one vibration with all the Born charges' strength would give the ions' part of the permittivity. The shifts are means along axis 3, for a field or a strain along it, and linearity is tested only there. Coordinations are Hoppe's effective ones.", "known_errors": ["Mean errors of r²SCAN+rVV10 against measurements at room temperature, with marks that were set beforehand: undoped wurtzites' stiffness, 5% on 15 values (mark 10%); undoped wurtzites' piezoelectric constants, 17% on 6 values (mark 20%); undoped wurtzites' static permittivity, 8% on 5 values (mark 15%); AlScN's stiffness, 5% on 14 values (mark 10%) and 8% on 6 changes with doping (mark 50%); AlScN's piezoelectric constants e, 10% on 11 values (mark 20%) and 22% on 2 changes with doping (mark 50%); AlScN's piezoelectric constants d, 13% on 7 values (mark 30%); d33 in wurtzite alloys other than AlScN, 57% on 4 values (mark 30%), which misses; their gain in d33, 37% on 6 changes with doping (mark 50%); AlN alloys' coupling, 36% on 7 values (mark 30%) and 65% on 2 changes with doping (mark 50%), which misses; AlN alloys' sound speed, 6% on 5 values (mark 7%) and 20% on 3 changes with doping (mark 50%); AlN alloys' static permittivity, 19% on 8 values (mark 20%); wurtzites' optical permittivity, 12% on 11 values (mark 10%) and 37% on 5 changes with doping (mark 50%), which misses.", "For AlN and its alloys alone, the sizes were off by these amounts: static permittivity −35 to +15% (9 values); constants e −13 to +24% (14 values); constants d −22 to +28% (9 values); coupling −4 to +94% (7 values); stiffness −16 to +14% (19 values); optical permittivity −6 to −3% (3 values).", "Most alloys' measured values are films' or resonators', and laboratories differ by up to about half, so that error may not all be the method's. Strained films, GaN's piezoelectric constants and hosts other than AlN, GaN and ZnO weren't checked against measurements.", "Against denser k-meshes, in three alloys, the semilocal permittivities, stiffnesses and e33 moved by 0.2% at most, and the shears' e by under 2%.", "In 8 polar cells VASP, along our DFT code's patterns of shifts, differed on average by 12.6% in the ions' part of ε33, 1.2% in e33 and 0.3% in C33.", "In 12 nitride alloys, the standard deviation between two or three quasi-random arrangements was 0 to 8% in e33, 1 to 12% in d33f and 0 to 5% in ε33."], "phases": {"wurtzite": {"static_permittivity_33": {"r²SCAN+rVV10": 9.81, "r²SCAN": 9.86, "PBEsol": 10.33, "LDA": 10.02, "HSE06": 9.66}, "static_permittivity_11": {"r²SCAN+rVV10": 8.45, "r²SCAN": 8.5, "PBEsol": 8.81, "LDA": 8.56, "HSE06": 8.28}, "optical_permittivity_33": {"r²SCAN+rVV10": 4.49, "r²SCAN": 4.47, "PBEsol": 4.88, "LDA": 4.77, "HSE06": 4.4}, "optical_permittivity_11": {"r²SCAN+rVV10": 4.3, "r²SCAN": 4.29, "PBEsol": 4.66, "LDA": 4.56, "HSE06": 4.23}, "e33_C_per_m2": {"r²SCAN+rVV10": 1.28, "r²SCAN": 1.23, "PBEsol": 1.43, "LDA": 1.5, "HSE06": 1.36}, "e31_C_per_m2": {"r²SCAN+rVV10": -0.49, "r²SCAN": -0.46, "PBEsol": -0.57, "LDA": -0.6, "HSE06": -0.52}, "e15_C_per_m2": {"r²SCAN+rVV10": -0.17, "r²SCAN": -0.15, "PBEsol": -0.25, "LDA": -0.27, "HSE06": -0.21}, "d33_pm_per_V": {"r²SCAN+rVV10": 4.1, "r²SCAN": 3.9, "PBEsol": 5.0, "LDA": 5.1, "HSE06": 4.4}, "d31_pm_per_V": {"r²SCAN+rVV10": -1.7, "r²SCAN": -1.6, "PBEsol": -2.1, "LDA": -2.1, "HSE06": -1.8}, "d15_pm_per_V": {"r²SCAN+rVV10": -1.4, "r²SCAN": -1.2, "PBEsol": -2.1, "LDA": -2.2, "HSE06": -1.6}, "d33f_pm_per_V": {"r²SCAN+rVV10": 3.17, "r²SCAN": 3.04, "PBEsol": 3.77, "LDA": 3.78, "HSE06": 3.34}, "e31f_C_per_m2": {"r²SCAN+rVV10": -0.85, "r²SCAN": -0.81, "PBEsol": -1.0, "LDA": -1.05, "HSE06": -0.91}, "thickness_coupling_kt2_percent": {"r²SCAN+rVV10": 4.5, "r²SCAN": 4.1, "PBEsol": 5.6, "LDA": 6.0, "HSE06": 5.0}, "C33_GPa": {"r²SCAN+rVV10": 405, "r²SCAN": 403, "PBEsol": 378, "LDA": 397, "HSE06": 405}, "C11_GPa": {"r²SCAN+rVV10": 429, "r²SCAN": 427, "PBEsol": 401, "LDA": 420, "HSE06": 430}, "C12_GPa": {"r²SCAN+rVV10": 146, "r²SCAN": 143, "PBEsol": 142, "LDA": 150, "HSE06": 147}, "C13_GPa": {"r²SCAN+rVV10": 116, "r²SCAN": 114, "PBEsol": 114, "LDA": 120, "HSE06": 118}, "C44_GPa": {"r²SCAN+rVV10": 129, "r²SCAN": 130, "PBEsol": 119, "LDA": 124, "HSE06": 130}, "sound_speed_along_c_km_per_s": {"r²SCAN+rVV10": 11.31, "r²SCAN": 11.28, "PBEsol": 11.03, "LDA": 11.18, "HSE06": 11.33}, "gap_eV": {"r²SCAN+rVV10": 4.98, "r²SCAN": 4.99, "PBEsol": 4.22, "LDA": 4.51, "HSE06": 5.74}, "lattice_constants_A": {"r²SCAN+rVV10": [3.039, 4.877], "r²SCAN": [3.043, 4.883], "PBEsol": [3.047, 4.885], "LDA": [3.023, 4.847], "HSE06": [3.039, 4.87]}, "what_explains_them_in_r²SCAN+rVV10": {"c_over_a": 1.605, "mean_u": 0.3811, "least_and_most_buckling_of_a_column_A": [0.51, 0.7], "volume_per_cation_site_A3": 19.51, "density_g_per_cm3": 3.317, "by_element": {"Al": {"coordination": 4.0, "bond_A": 1.879, "bader_charge_e": 2.5, "born_charge_11_33_e": [2.53, 2.7], "shift_against_N_pm_per_MV_per_cm": 0.21, "shift_against_N_pm_per_percent_of_strain": 0.94}, "B": {"coordination": 3.9, "bond_A": 1.657, "bader_charge_e": 2.18, "born_charge_11_33_e": [2.32, 2.33], "shift_against_N_pm_per_MV_per_cm": 0.22, "shift_against_N_pm_per_percent_of_strain": -0.32}, "N": {"coordination": 3.7, "bond_A": 1.833, "bader_charge_e": -2.46, "born_charge_11_33_e": [-2.51, -2.66]}}, "largest_shear_stress_that_the_held_shape_leaves_GPa": 0.5, "effective_polar_frequency_11_33_per_cm": [663, 618], "ions'_part_of_the_permittivity_33": {"linear": 5.33, "between fields of ±1 MV/cm": 5.32}, "with_the_ions_clamped": {"e33_C_per_m2": -0.47, "C33_GPa": 507}, "ions'_part_of_e33_C_per_m2": {"linear": 1.75, "between strains of ±0.5%": 1.75}}}}, "changes": {"from": "AlN, stress-free", "the wurtzite phase's static permittivity along c": {"r²SCAN+rVV10": 0.66, "r²SCAN": 0.69, "PBEsol": 0.54, "LDA": 0.49, "HSE06": 0.51, "methods_agree_on_the_sign": "yes"}, "the wurtzite phase's e33, in C/m²": {"r²SCAN+rVV10": -0.23, "r²SCAN": -0.23, "PBEsol": -0.16, "LDA": -0.14, "HSE06": -0.17, "methods_agree_on_the_sign": "yes"}, "the wurtzite phase's d33 with its plane clamped, in pm/V": {"r²SCAN+rVV10": -0.75, "r²SCAN": -0.77, "PBEsol": -0.71, "LDA": -0.65, "HSE06": -0.68, "methods_agree_on_the_sign": "yes"}, "the wurtzite phase's thickness coupling kt², in %": {"r²SCAN+rVV10": -2.3, "r²SCAN": -2.3, "PBEsol": -2.0, "LDA": -1.9, "HSE06": -2.1, "methods_agree_on_the_sign": "yes"}, "the wurtzite phase's C33, in GPa": {"r²SCAN+rVV10": 21, "r²SCAN": 19, "PBEsol": 24, "LDA": 26, "HSE06": 24, "methods_agree_on_the_sign": "yes"}}, "r²SCAN+rVV10_structure_of_the_wurtzite_phase": {"cell_A": [[9.118, 0.0, 0.0], [0.0, 10.529, 0.0], [0.0, 0.0, 9.754]], "fractional_positions": {"Al": "0.0006 0.9981 0.0007; 0.1677 0.2508 0.9996; 0.9975 0.1721 0.2502; 0.1702 0.4174 0.2538; 0.0057 0.0005 0.5006; 0.1728 0.2486 0.5010; 0.9994 0.1665 0.7510; 0.1729 0.4217 0.7425; 0.9971 0.4971 0.0047; 0.1704 0.7475 0.9933; 0.9938 0.6632 0.2509; 0.1708 0.9151 0.2554; 0.0049 0.5013 0.4948; 0.1778 0.7440 0.5052; 0.0020 0.6639 0.7507; 0.1737 0.9122 0.7440; 0.3339 0.9990 0.9994; 0.4983 0.2548 0.9932; 0.3364 0.1623 0.2537; 0.4999 0.4234 0.2519; 0.4924 0.2556 0.5047; 0.3345 0.1702 0.7454; 0.3350 0.5006 0.9850; 0.5010 0.7461 0.9987; 0.3383 0.6598 0.2524; 0.5012 0.9123 0.2549; 0.4931 0.7444 0.4992; 0.4944 0.9124 0.7451; 0.6646 0.0007 0.0005; 0.8321 0.2553 0.0050; 0.6652 0.1755 0.2509; 0.6589 0.0036 0.5010; 0.8330 0.2541 0.4953; 0.6632 0.1735 0.7501; 0.8273 0.4168 0.7486; 0.6667 0.5006 0.0039; 0.8283 0.7468 0.0047; 0.8286 0.9144 0.2522; 0.6586 0.5008 0.4919; 0.8309 0.7498 0.4962; 0.6565 0.6593 0.7498; 0.8301 0.9146 0.7503", "B": "0.3348 0.9984 0.5049; 0.5012 0.4227 0.7463; 0.3397 0.5017 0.5047; 0.3398 0.6633 0.7486; 0.8343 0.4228 0.2573; 0.6707 0.6642 0.2557", "N": "0.9991 0.9987 0.1949; 0.1697 0.2495 0.1937; 0.0019 0.1693 0.4412; 0.1891 0.4239 0.4502; 0.0012 0.9959 0.6923; 0.1660 0.2516 0.6911; 0.9976 0.1671 0.9450; 0.1646 0.4174 0.9367; 0.9844 0.4899 0.2018; 0.1690 0.7461 0.1899; 0.0040 0.6716 0.4420; 0.1876 0.9202 0.4511; 0.9966 0.4987 0.6861; 0.1872 0.7354 0.6980; 0.9982 0.6653 0.9448; 0.1682 0.9160 0.9369; 0.3362 0.9960 0.1892; 0.4978 0.2565 0.1883; 0.3356 0.1470 0.4490; 0.4777 0.4252 0.4441; 0.3350 0.0026 0.6716; 0.4970 0.2732 0.6970; 0.3333 0.1652 0.9375; 0.5021 0.4199 0.9173; 0.3338 0.4999 0.1777; 0.5181 0.7375 0.1976; 0.3345 0.6437 0.4448; 0.4807 0.9204 0.4497; 0.3503 0.5080 0.6852; 0.4822 0.7392 0.6932; 0.3362 0.6656 0.9171; 0.4990 0.9143 0.9388; 0.6651 0.0045 0.1942; 0.8308 0.2735 0.1997; 0.6610 0.1728 0.4428; 0.8328 0.4210 0.4229; 0.6619 0.0022 0.6927; 0.8330 0.2506 0.6875; 0.6671 0.1686 0.9427; 0.8311 0.4184 0.9390; 0.6807 0.5087 0.2040; 0.8141 0.7405 0.1999; 0.6641 0.6687 0.4231; 0.8312 0.9198 0.4435; 0.6488 0.4907 0.6881; 0.8276 0.7453 0.6891; 0.6660 0.6643 0.9388; 0.8319 0.9143 0.9439"}}, "run_times": ["one phase's search with PET-MAD, and its r²SCAN+rVV10 relaxations in our DFT code (96 atoms): 127 s on 4 vCPUs (AMD EPYC).", "one phase's search with PET-MAD, and its r²SCAN+rVV10 relaxations in our DFT code (96 atoms): 116 s on 8 vCPUs (AMD EPYC).", "r²SCAN+rVV10 relaxations and responses to fields and strains, for 1 phase, in our DFT code (96 atoms): 687 s on 8 vCPUs (AMD EPYC).", "the phases relaxed again in r²SCAN, in our DFT code, with steps from PET-MAD (96 atoms): 57 s on 4 vCPUs (AMD EPYC).", "r²SCAN relaxations and responses to fields and strains, for 1 phase, in our DFT code (96 atoms): 449 s on 8 vCPUs (AMD EPYC).", "the phases relaxed again in PBEsol, in our DFT code, with steps from PET-MAD (96 atoms): 34 s on 4 vCPUs (AMD EPYC).", "PBEsol relaxations and responses to fields and strains, for 1 phase, in our DFT code (96 atoms): 306 s on 8 vCPUs (AMD EPYC).", "the phases relaxed again in LDA, in our DFT code, with steps from PET-MAD (96 atoms): 32 s on 4 vCPUs (AMD EPYC).", "LDA relaxations and responses to fields and strains, for 1 phase, in our DFT code (96 atoms): 221 s on 8 vCPUs (AMD EPYC).", "HSE06 relaxations and responses to fields and strains, for 1 phase, in our DFT code (96 atoms): 114 s on one H200."]}